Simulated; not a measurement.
{"formula": "Ag9In2Bi", "space_group": "P4/mmm", "property": "orbital make-up of the electronic states", "method": {"name": "r²SCAN, with Löwdin's projections of the states", "program": "our DFT code", "known_error": "In our tests on 61 crystals, our DFT code and VASP agreed within 0.05 eV on a centre and 1 point on a share nine times in ten, but another choice of orbitals often changes a share by 10 to 60% of itself, and typically moves a centre by 0.1 eV, or by 0.3 for an early metal's d and 0.7 for a metal's p."}, "notes": ["Our DFT code projects the states on free atoms' orbitals, made orthogonal by Löwdin's method, and our own script averages over energy, so counts and shares are approximate.", "A shell's centre is the mean energy of the middle 80% of its filled states, over all its element's atoms, and its marks are the means around their 10% and 90% points. Its count includes its share of the bonds, so a formally empty shell has one too.", "Energies are from the Fermi level, and states are counted down to −12 eV, or −17 for In 5s, In 5p, Bi 6s and Bi 6p. A shell may have gaps between its marks, so its centre is a mean and needn't be a level. Weight in a distant band can pull a mark far out, and the centre too.", "Densities of states are of both spins, and are converged to about 5%, except beside narrow peaks and in dips. Those at the Fermi level are averaged over about 0.1 eV, so beside a steep edge they take in its tail.", "The rest of the states lies in shells that aren't named, such as most elements' outer s, or in no orbital, as between the atoms. Most metals' empty p shells aren't projected on, so their neighbours' counts and shares take in part of that weight.", "These states are calculated without spin–orbit coupling, which would split Bi 6p and In 5p."], "structure": {"cell": {"a": 4.214, "c": 12.87}, "sites": [["Ag", "1a", 0, 0, 0], ["Ag", "2e", 0, 0.5, 0.5], ["Ag", "2g", 0, 0, 0.3389], ["Ag", "4i", 0, 0.5, 0.1777], ["In", "2h", 0.5, 0.5, 0.337], ["Bi", "1c", 0.5, 0.5, 0]], "relaxed_in": "r²SCAN", "starting_structure": "a calculated one from the Alexandria database"}, "values": {"filled_shells": {"Ag 4d": {"electrons_per_atom": 9.8, "centre_eV": -5.02, "lower_mark_eV": -6.1, "upper_mark_eV": -3.9}, "In 5s": {"electrons_per_atom": 1.4, "centre_eV": -5.94, "lower_mark_eV": -8.3, "upper_mark_eV": -1.3}, "In 5p": {"electrons_per_atom": 2.5, "centre_eV": -3.36, "lower_mark_eV": -6.4, "upper_mark_eV": -0.5}, "Bi 6s": {"electrons_per_atom": 1.9, "centre_eV": -11.11, "lower_mark_eV": -12.2, "upper_mark_eV": -3.7}, "Bi 6p": {"electrons_per_atom": 3.7, "centre_eV": -3.33, "lower_mark_eV": -6.3, "upper_mark_eV": -0.6}}, "states_at_the_fermi_level_per_eV_per_atom": 0.28, "mean_states_per_eV_per_atom_in_ranges_from_the_fermi_level": {"−1.5 to 0 eV": 0.31, "−0.3 to 0 eV": 0.27, "0 to 0.3 eV": 0.29, "0 to 1.5 eV": 0.26}, "shares_at_the_fermi_level_percent": {"In 5p": 32, "Bi 6p": 16, "Ag 4d": 12, "In 5s": 6, "Bi 6s": 1, "the rest": 34}, "states_at_the_fermi_level_per_eV_per_atom_of_its_element": {"Ag 4d": 0.044, "In 5s": 0.097, "In 5p": 0.54, "Bi 6s": 0.029, "Bi 6p": 0.52}}, "ground_state": {"method": "r²SCAN", "program": "our DFT code", "energy_above_hull_meV_per_atom": 43, "magnetic_order": "none"}, "notes_on_the_results": {"notes": ["Within 1.5 eV of the Fermi level the density of states, per eV and atom and averaged over about 0.1 eV, is highest (0.35) at −1.05 eV. Within 1.5 eV of the Fermi level it is lowest (0.21) at +1.20 eV."]}, "run_times": {"this_property": ["Our DFT code, r²SCAN single point with density of states (12 atoms, 243 k-points, 1,280-point k-mesh for the density of states): 22 s on 16 vCPUs (AMD EPYC)."]}}